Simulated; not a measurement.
{"formula": "Ag2BeSnSe4", "space_group": "I-4", "property": "point defect", "of": {"defect": "Be on Sn's site"}, "method": {"name": "HSE06 supercell at one k-point, with the atoms held where r²SCAN+rVV10 left them after a search in PBEsol, and corrected for its size", "program": "VASP 6.6.1, with our DFT code for the band gap and the permittivities, our DFT code for the step to the valence-band top, and pydefect 0.10.1 for the correction", "known_error": "This sort of defect wasn't checked systematically, but donors' levels deeper than 0.1 eV were 0.3 eV from measured ones on average, and anion vacancies' 0.5 eV. Any check of this hybrid's levels against measurement, here or in the notes, used r²SCAN's step from the supercell's highest filled level to the valence-band top. None was repeated with the hybrid's own step, which is used here. That step is calculated in our DFT code, and is taken to be the same in VASP."}, "notes": ["Charges from +2 to −2 were calculated, in a supercell of 48 atoms whose images lie 10.9 Å apart. There, at one mean-value k-point, away from Γ, VASP relaxed 13 defect structures with PBEsol, and then, with r²SCAN+rVV10, the best at each charge that the defect held. A relaxation stops, often at its first step in the second functional, once it is predicted to gain under 4 meV more in the first or 8 meV in the second, and that gain is counted. One that runs out of steps may have up to 50 meV left. The size correction (after Kumagai and Oba) uses a static permittivity of 10.9 to 11.1 by axis.", "Each charge's spin was chosen in PBEsol, at a k-point that splits degenerate levels, so a higher one may be the true one. Only the nearest neighbours are listed, so longer bonds may be left out.", "The remaining notes are on the crystal's structure and ground state.", "r²SCAN+rVV10 puts Cu's and Ag's filled d levels too high, so such a compound's gap is typically 0.6 to 1.1 eV too narrow, and can close."], "caution": "Some of these results are doubtful; see the notes after them.", "structure": {"cell": {"a": 5.965, "c": 10.844}, "sites": [["Ag", "2a", 0, 0, 0], ["Ag", "2c", 0, 0.5, 0.25], ["Be", "2b", 0, 0, 0.5], ["Sn", "2d", 0, 0.5, 0.75], ["Se", "8g", 0.2159, 0.227, 0.6127]], "relaxed_in": "r²SCAN+rVV10", "starting_structure": "a calculated one from the Alexandria database"}, "values": {"host_band_gap_eV": 1.43, "stable_charges": [0, -1, -2], "transition_levels": [{"charges": "0/-1", "above_valence_band_eV": null, "below_conduction_band_eV": null}, {"charges": "-1/-2", "above_valence_band_eV": null, "below_conduction_band_eV": null}]}, "ground_state": {"method": "r²SCAN+rVV10", "program": "our DFT code", "energy_above_hull_meV_per_atom": 15, "magnetic_order": "none"}, "notes_on_the_results": {"notes": ["VASP then ran HSE06 on three of the defect's structures and on the perfect cell, with the atoms held. Those are the states that were stable in r²SCAN or might become so, and the hybrid hasn't tested any other charge. The valence-band top is the perfect cell's highest level, moved by HSE06's own step from its k-point to the true top, and the gap of 1.4 eV is HSE06's by our DFT code. These values leave out spin–orbit coupling, which narrows the ground state's gap by 0.04 eV. The step from the perfect cell's highest filled level to the valence-band top is 0.19 eV, by two HSE06 runs in our DFT code on r²SCAN+rVV10's structures: the perfect supercell at its one k-point, and the crystal's own cell on a k-mesh. Having only one k-point shifts that level, usually downwards through the exact exchange, and counting the step from it cancels that error.", "A carrier is widely spread in the hybrid. In so small a cell its exchange with itself and the size correction then make its level too deep, so that isn't settled. In our tests such acceptors came out 0.15 to 0.35 eV deeper than measured.", "As the Fermi level rises through the gap, the defect's charge goes from 0 to −1, then −2. (0/−1) isn't settled, and came out 0.25 eV above the valence-band top and 1.18 eV below the conduction-band bottom. (−1/−2) isn't settled, and came out 0.55 eV above the valence-band top and 0.89 eV below the conduction-band bottom. No positive state was found to be stable in the gap.", "Counting from the valence-band top, the study from r²SCAN+rVV10's energies, in the same gap, has (0/−1) at 0.11 eV; (−1/−2) at 0.42 eV. Not all of that study's levels are settled.", "At a charge of −2, it has 4 Se at 2.26 Å, where Sn had 4 Se at 2.56 Å. At a charge of −1, with one unpaired electron and 37% of the atoms' spin on four Se, it has 4 Se at 2.26 Å, where Sn had 4 Se at 2.56 Å. At a charge of 0, with two unpaired electrons and 36% of the atoms' spin on four Se, it has 4 Se at 2.26 Å, where Sn had 4 Se at 2.56 Å.", "At a charge of 0 a carrier has a wide orbital, which in so small a cell gains up to 0.11 eV too much by exchange with itself, so it may be bound that much less."]}, "run_times": {"this_property": ["Our DFT code, r²SCAN single point, 2 runs (8 atoms): 10 s (4×4×4 k-mesh) and 19 s (200 k-points) on 4 vCPUs (AMD EPYC).", "Our DFT code, r²SCAN single point with band energies, 3 runs (8 atoms): from 12 s (5×5×5 k-mesh, bands at 4 k-points) to 32 s (128 k-points, bands at 97 k-points) on 4 vCPUs (AMD EPYC), summing to 59 s.", "Our DFT code, HSE06 single point with band energies (8 atoms, 75 k-points, bands at 2 k-points): 68 s on 16 vCPUs (AMD EPYC).", "Our DFT code, r²SCAN DFPT Γ-point phonons, permittivity and Born charges with their ground state (8 atoms, 128 k-points, 9×9×9 k-mesh for the density and further k-points of its own for the field's response): 1.9 min on 16 vCPUs (AMD EPYC).", "pydefect, finite-size charge corrections, 16 runs: 2 to 3 s each on 4 vCPUs, summing to 34 s.", "Our DFT code, HSE06 single point of the perfect supercell for the step to the valence-band top (48 atoms, 1 k-point): 16 s on 16 vCPUs (Intel Xeon).", "Our DFT code, HSE06 single point with band edges for the step to the valence-band top (8 atoms, 125 k-points): 14 s on 16 vCPUs (Intel Xeon).", "Its runs, timed or not, include those on the perfect crystal, and the semilocal search for the defect's structures."]}}